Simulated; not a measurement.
{"formula": "K2Na4Fe2O5", "space_group": "P4_2/mnm", "property": "Bader charges", "method": {"name": "r²SCAN+U (U = 2.5 eV on Fe), with Bader's analysis of the density", "program": "our DFT code", "known_error": "In our tests on over 100 crystals, our DFT code's and VASP's mean charges of an element differed by 0.01 e in the median, and by about 0.3 e at most, in perchlorates, where our DFT code's match a calculation with all the electrons."}, "notes": ["Sites are numbered by element in the order of the structure's list, and are given only where an element's atoms differ by 0.05 e or more.", "A Bader charge is not an oxidation state: in a salt it's usually smaller, and in an alloy it also counts how the atoms share the space.", "Our own script averages the atoms' charges, and gives any maximum of the density on a bond between two like atoms of a non-metal or metalloid to those atoms.", "The remaining notes are on the crystal's structure and ground state.", "In our tests on oxides, the gap in r²SCAN with a U missed measured ones by 0.5 eV on average, and was about as often too wide as too narrow.", "r²SCAN+U can choose the wrong magnetic order, or give one to a crystal that really has none."], "caution": "The crystal's structure or ground state is in some doubt; see the notes after the results.", "structure": {"cell": {"a": 6.365, "c": 10.355}, "sites": [["K", "4f", 0.3101, 0.3101, 0], ["Na", "4d", 0, 0.5, 0.25], ["Na", "4e", 0, 0, 0.2228], ["Fe", "4g", 0.2088, 0.7912, 0], ["O", "2a", 0, 0, 0], ["O", "8j", 0.2118, 0.2118, 0.3358]], "relaxed_in": "r²SCAN+U (U = 2.5 eV on Fe)", "starting_structure": "a calculated one from the Materials Cloud three-dimensional crystals database, as copied in the data set Massive Atomic Diversity"}, "values": {"mean_charges_e": {"K": 0.78, "Na": 0.85, "Fe": 1.1, "O": -1.44}, "charges_of_unlike_sites_e": {"O1": -1.39, "O2": -1.45}, "mean_basin_volumes_Å3": {"K": 20.8, "Na": 9.1, "Fe": 16.7, "O": 19.7}}, "ground_state": {"method": "r²SCAN+U", "program": "our DFT code", "energy_above_hull_meV_per_atom": 17, "magnetic_order": "antiferromagnetic"}, "notes_on_the_results": {"notes": ["The remaining notes are on the crystal's structure and ground state.", "The lowest calculated mixture of competing phases rests on the fitted energy of Fe, with which that metal's compounds are usually off by 0.1 eV for each of its atoms, and seldom by over 0.3. Alloys and other metal-rich compounds of Fe are left out in r²SCAN+U, and one of them might lower the mixture."]}, "run_times": {"this_property": ["Our DFT code, r²SCAN+U single point with Bader charges (26 atoms, 96 k-points, spin-polarised): 55 s on 16 vCPUs (AMD EPYC)."]}}